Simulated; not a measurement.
{"formula": "IrSb3", "space_group": "Im-3", "property": "sound speeds, the Debye temperature, and rough estimates of the thermal conductivity", "method": {"name": "Christoffel's equation for sound, starting from the crystal as relaxed in PBE", "program": "dft", "run_in": "PBE", "by_quantity": ["Debye temperature, longitudinal speed of sound, transverse speed of sound: PBE, from the elastic constants"], "in_general": "The elastic constants, from strained cells in the ground state's own method, give the speeds and the Debye temperature. Cahill's model gives the conductivity of a glass, and Slack's formula a rough one for the crystal, with no scattering calculated and the anharmonicity guessed from Poisson's ratio. In our test on 51 measured crystals, with r²SCAN's elastic constants, Slack's was typically off by a factor of 2.6, either way. The ground state's own program gives the stresses. Our own scripts fit the elastic constants to them, and apply the published formulas."}, "values": {"longitudinal_sound_speed_of_a_polycrystal_in_km/s": 4.45, "shear_sound_speed_of_a_polycrystal_in_km/s": 2.58, "Debye_mean_of_the_sound_speeds_in_km/s": 2.86, "highest_sound_speed_in_any_direction_in_km/s": 4.66, "lowest_sound_speed_in_any_direction_in_km/s": 2.42, "acoustic_impedance_of_a_polycrystal_in_MRayl": 39.8, "Debye_temperature_from_the_elastic_constants_in_K": 288, "least_lattice_thermal_conductivity_at_300_K_by_Cahill's_model_in_W/(m_K)": 0.58, "lattice_thermal_conductivity_at_300_K_by_Slack's_formula_in_W/(m_K)": null}, "structure": {"cell": {"a": 9.394}, "sites": [["Ir", "8c", 0.25, 0.25, 0.25], ["Sb", "24g", 0, 0.1539, 0.3399]], "relaxed_in": "PBE", "starting_structure": "a measured one from the Crystallography Open Database"}, "notes_on_the_results": {"notes": ["Sound, from the elastic constants by the DFT code's PBE: in a polycrystal 4.45 km/s lengthwise and 2.58 in shear, from a bulk modulus of 97.7 GPa, a shear modulus of 59.7 GPa and a density of 8.93 g/cm³. Its acoustic impedance is 39.8 MRayl.", "The three waves' speeds in km/s are 4.66, 2.42 and 2.42 along a. Over all directions they range from 2.42 to 4.66.", "Debye temperature: 288 K, from a mean speed of 2.86 km/s, which is over the single crystal's directions and weights the slowest waves most.", "Cahill's model gives 0.58 W/(m K) at 300 K for the conductivity that its lattice would have as a glass, which is roughly the least that it could have.", "In PBE it is a metal, whose electrons carry and scatter heat, so Slack's estimate is left out."]}, "run_times": {"this_calculation": ["PBE relaxation in a fixed cell for the elastic constants, 2 runs (16 atoms, 9×9×9 k-mesh, 5 steps): 2.1 to 2.3 min each on 16 vCPUs (AMD EPYC)."]}}